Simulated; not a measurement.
{"formula": "Sm2MnTiO6", "space_group": "P2_1/c", "property": "band gap and magnetic moments under pressure", "method": {"name": "r²SCAN+U (U = 1.7 eV on Mn and 1.4 eV on Ti), from cells of slightly less and more volume with the shape and atoms relaxed, at 0 K", "program": "our DFT code", "known_error": "In our tests of r²SCAN on nine mostly stiff crystals without moments, the gap's dE/d ln V was on average 1.0 eV from the measured one and its dE/dP 7 meV per GPa, though a soft crystal's error per GPa can be many times that, and those tests say nothing of a magnet's slopes; none of those tests used our PAW files with 4f in the core."}, "notes": ["With 4f held in the core, the band edges are those of the other electrons, and the real crystal may have a 4f level between them.", "The remaining notes are on the crystal's structure and ground state.", "Sm is calculated as trivalent, with its 4f electrons held in the core, so their moment and levels are left out. Its PAW file is pslibrary's, regenerated with an added f projector that was set by agreement with VASP.", "Sm's empty 4f level may really lie below the conduction band, and narrow the gap.", "In our tests on oxides of divalent Mn or Ni, the gap in r²SCAN with a U was mostly too narrow, by up to 1.8 eV.", "r²SCAN+U can choose the wrong magnetic order, or give one to a crystal that really has none."], "structure": {"cell": {"a": 5.429, "b": 5.737, "c": 9.486, "beta": 124.56}, "sites": [["Sm", "4e", 0.2307, 0.0645, 0.7482], ["Mn", "2a", 0, 0, 0], ["Ti", "2d", 0.5, 0, 0.5], ["O", "4e", 0.1539, 0.1846, 0.447], ["O", "4e", 0.2577, 0.7108, 0.4389], ["O", "4e", 0.3722, 0.0416, 0.2617]], "relaxed_in": "r²SCAN+U (U = 1.7 eV on Mn and 1.4 eV on Ti)", "starting_structure": "a measured one from the Crystallography Open Database"}, "values": {"gap_slope_with_pressure_meV_per_GPa": -35.0, "gap_slope_with_log_volume_eV": 6.06, "least_direct_gap_slope_with_log_volume_eV": 5.69, "log_moment_slope_with_log_volume": 0.07, "hydrostatic_bulk_modulus_GPa": 173}, "ground_state": {"method": "r²SCAN+U", "program": "our DFT code", "energy_above_hull_meV_per_atom": 0, "band_gap_eV": 2.14, "magnetic_order_without_4f_moments": "antiferromagnetic"}, "notes_on_the_results": {"notes": ["With 2% less and more volume (steps of 0.02 in ln V), and the shape and atoms relaxed, in the same magnetic order, the pressure changes by +3.62 and −3.30 GPa, which is a bulk modulus of 173 GPa. Each 1% of volume changes a by 0.32%, b by 0.28% and c by 0.39%, and the angles too.", "The r²SCAN+U gap changes by −123 meV when squeezed and by +120 meV when stretched, so dE/d ln V is 6.06 eV and dE/dP is −35.0 meV per GPa.", "The least direct gap changes by −116 meV when squeezed and by +111 meV when stretched, so its dE/d ln V is 5.69 eV and its dE/dP is −32.9 meV per GPa.", "The integral of the spin density's size, which is 0.50 μB per atom, changes by −0.16% when squeezed and by +0.14% when stretched, so d ln m/d ln V is 0.07."]}, "run_times": {"this_property": ["Our DFT code, r²SCAN+U relaxation in a fixed cell, 9 runs (40 atoms, 84 k-points, spin-polarised): from 1.9 min (2 steps) to 3.8 min (5 steps) on 16 vCPUs (AMD EPYC), summing to 24 min.", "Our DFT code, r²SCAN+U single point with band energies, 3 runs (40 atoms, 84 k-points, spin-polarised): from 88 s (bands at 36 k-points) to 3.0 min (bands at 71 k-points) on 16 vCPUs (AMD EPYC), summing to 6.7 min.", "Together these used 8.1 vCPU-hours."]}}